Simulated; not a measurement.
{"formula": "BaCuN", "space_group": "C2/c", "property": "effective masses", "method": {"name": "HSE06 with spin–orbit coupling and without phonons, as the bare bands' conductivity masses, averaged over each edge's carriers at 300 K", "program": "dft"}, "notes": ["Coordinates of k are in the reciprocal axes of the conventional cell."], "caution": "Some of these results are doubtful; see the notes after them.", "structure": {"cell": {"a": 14.402, "b": 5.574, "c": 9.494, "beta": 102.79}, "sites": [["Ba", "4e", 0, 0.2827, 0.25], ["Ba", "8f", 0.1684, 0.2383, 0.6292], ["Cu", "4c", 0.25, 0.25, 0], ["Cu", "8f", 0.0743, 0.2315, 0.9413], ["N", "4a", 0, 0, 0], ["N", "8f", 0.1587, 0.457, 0.8942]], "relaxed_in": "r²SCAN", "starting_structure": "a measured one from the Crystallography Open Database"}, "values": {"electron_mass_mₑ": 0.31, "electron_mass_in_the_lightest_direction_mₑ": 0.24, "electron_mass_in_the_heaviest_direction_mₑ": 0.48, "electron_density_of_states_mass_mₑ": 0.31, "effective_density_of_conduction_states_at_300_K_per_cm3": 4.3e+18, "hole_mass_mₑ": 1.3, "hole_mass_in_the_lightest_direction_mₑ": 0.85, "hole_mass_in_the_heaviest_direction_mₑ": 1.8, "hole_density_of_states_mass_mₑ": 1.2, "effective_density_of_valence_states_at_300_K_per_cm3": 3.5e+19}, "ground_state": {"method": "r²SCAN", "program": "dft", "energy_above_hull_meV_per_atom": 0, "magnetic_order": "none"}, "notes_on_the_results": {"notes": ["Electrons at 300 K, from the DFT code's levels in HSE06, with spin–orbit coupling. The sums are on a k-mesh of 9,504 points, calculated only where there are carriers. HSE06's levels were found at 155 distinct points, and give a gap of 0.56 eV. The electrons lie in one valley at the zone-boundary point k = (1, 0, 0).", "Over all their valleys, the conductivity mass is 0.24 mₑ normal to the bc plane, 0.28 along c and 0.48 along b, with a harmonic mean of 0.31. The density-of-states mass is 0.31 mₑ, and so the complexity factor is 1.0, which is that mass over the conductivity mass's harmonic mean in all three directions, both unrounded, to the power 3/2. Among the calculated states within 0.1 eV of the edge, the next band lies at least 0.69 eV higher at the same wavevector.", "By our limits, HSE06 was made self-consistent on a thinned k-mesh here. In our tests such a mesh left light masses up to 18% off where the direct gap was under 0.8 eV.", "The least direct gap is only 0.56 eV. Light masses often go nearly as that gap, and then share HSE06's error in it. Their mean at 300 K can be well above the mass at the edge itself.", "Holes at 300 K, from the DFT code's levels in HSE06, with spin–orbit coupling. The sums are on a k-mesh of 1,440 points, calculated only where there are carriers. HSE06's levels were found at 162 distinct points, and give a gap of 0.56 eV. The holes lie in one valley at the zone-boundary point k = (1, 0, 0).", "Over all their valleys, the conductivity mass is 0.85 mₑ at 18° from the normal to the ab plane, 1.68 at 18° from a and 1.78 along b, with a harmonic mean of 1.28. The density-of-states mass is 1.24 mₑ, and so the complexity factor is 0.9, which is that mass over the conductivity mass's harmonic mean in all three directions, both unrounded, to the power 3/2. Among the calculated states within 0.1 eV of the edge, the next band lies at least 0.19 eV lower at the same wavevector. At the centre of the edge's valley, the two are 0.23 eV apart.", "The remaining notes are on the crystal's structure and ground state.", "The ground state's bands, in r²SCAN, touch or overlap only slightly, and that functional can close a real gap."], "on_the_method": {"known_error": "We have no test on so narrow a gap, and in our tests on 15 crystals without moments and with gaps over 1 eV, HSE06's electron masses were typically 10% from the measured ones, while holes' are less sure."}}, "run_times": {"this_property": ["HSE06 single point with band energies, 3 runs (18 atoms, 50 k-points): from 55 s (bands at 3 k-points) to 73 s (bands at 15 k-points) on 16 vCPUs (AMD EPYC), summing to 3.3 min.", "HSE06 single point (18 atoms, 50 k-points): 3.7 min on 16 vCPUs (AMD EPYC).", "r²SCAN single point with band energies, 2 runs (18 atoms, 30 k-points, bands at 66 k-points): 15 to 17 s each on 16 vCPUs (AMD EPYC).", "HSE06+SOC single point with band energies, 44 runs (18 atoms, 16 k-points): from 2.4 min (bands at 7 k-points) to 7.8 min (bands at 8 k-points) on 32 vCPUs (AMD EPYC), summing to 2.4 h.", "Together these used 77 vCPU-hours."]}}